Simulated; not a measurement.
{"formula": "LiMgAsO4", "space_group": "Pnma", "property": "elastic stiffness", "method": {"name": "r²SCAN, from the stresses under strains of about 1% with the atoms relaxed, at 0 K", "program": "dft", "known_error": "In our tests of r²SCAN on semiconductors and insulators without moments, the bulk modulus was typically 6% from the measured one (167 crystals), and the shear modulus 4%, mostly too high (57)."}, "notes": ["The constants are the independent ones, in Voigt's notation, with x along a and y in the plane of a and b.", "The first three moduli are a polycrystal's, as Hill's means of Reuss's and Voigt's bounds, and they give the sound speeds and the Debye temperature. The hydrostatic bulk modulus is a single crystal's, in the limit of zero pressure. The minimum conductivity is Cahill's estimate of what vibrations alone would carry in the same solid fully disordered, at high temperature, and isn't the crystal's.", "An elastically stable crystal can still have unstable vibrations.", "The remaining notes are on the crystal's structure and ground state.", "The gap in r²SCAN is typically 20 to 30% too narrow, by our tests."], "values": {"bulk_modulus_GPa": 88.2, "shear_modulus_GPa": 57.9, "young_modulus_GPa": 142, "poisson_ratio": 0.23, "elastically_stable": true, "elastic_constants_GPa": {"C11": 158, "C12": 51.4, "C13": 46.5, "C22": 167, "C23": 33.8, "C33": 208, "C44": 44.7, "C55": 58.3, "C66": 57.6}, "density_g_per_cm3": 3.75, "hydrostatic_bulk_modulus_GPa": 87.9, "bulk_modulus_bounds_GPa": [87.9, 88.5], "shear_modulus_bounds_GPa": [56.9, 58.9], "universal_anisotropy_index": 0.18, "bulk_over_shear_modulus": 1.52, "young_moduli_along_x_y_z_GPa": [135, 149, 192], "linear_compressibilities_along_x_y_z_per_TPa": [4.07, 4.08, 3.23], "longitudinal_sound_speed_km_per_s": 6.64, "transverse_sound_speed_km_per_s": 3.93, "mean_sound_speed_km_per_s": 4.35, "debye_temperature_K": 587, "minimum_lattice_thermal_conductivity_W_per_m_K": 1.7}, "structure": {"cell": {"a": 10.404, "b": 5.958, "c": 4.866}, "sites": [["Li", "4a", 0, 0, 0], ["Mg", "4c", 0.2257, 0.25, 0.4921], ["As", "4c", 0.4063, 0.25, 0.9325], ["O", "4c", 0.0555, 0.25, 0.7046], ["O", "4c", 0.4026, 0.25, 0.2766], ["O", "8d", 0.1701, 0.531, 0.2773]], "relaxed_in": "r²SCAN", "starting_structure": "a calculated one from the Materials Project"}, "ground_state": {"method": "r²SCAN", "program": "dft", "energy_above_hull_meV_per_atom": 3, "magnetic_order": "none"}, "run_times": {"this_property": ["r²SCAN relaxation in a fixed cell for the elastic constants, 7 runs (28 atoms, 64 k-points): from 8 s (2 steps) to 24 s (5 steps) on 16 vCPUs (AMD EPYC), summing to 2.1 min."]}}